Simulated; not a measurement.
{"formula": "Y2PdSi", "space_group": "Amm2", "property": "Bader charges", "method": {"name": "r²SCAN, with Bader's analysis of the density", "program": "our DFT code", "known_error": "In our tests on over 100 crystals, our DFT code's and VASP's mean charges of an element differed by 0.01 e in the median, and by about 0.3 e at most, in perchlorates, where our DFT code's match a calculation with all the electrons."}, "notes": ["A Bader charge is not an oxidation state: in a salt it's usually smaller, and in an alloy it also counts how the atoms share the space.", "Our own script averages the atoms' charges, and gives any maximum of the density on a bond between two like atoms of a non-metal or metalloid to those atoms.", "Electrons between the atoms, as in an electride, count as an atom's unless the density has a maximum there."], "structure": {"cell": {"a": 4.228, "b": 3.949, "c": 10.797}, "sites": [["Y", "2a", 0, 0, 0], ["Y", "2b", 0.5, 0, 0.2784], ["Pd", "2a", 0, 0, 0.7128], ["Si", "2b", 0.5, 0, 0.5612]], "relaxed_in": "r²SCAN", "starting_structure": "a calculated one from the Open Quantum Materials Database"}, "values": {"mean_charges_e": {"Y": 1.65, "Pd": -1.7, "Si": -1.6}, "mean_basin_volumes_Å3": {"Y": 16.5, "Pd": 29.0, "Si": 28.1}}, "ground_state": {"method": "r²SCAN", "program": "our DFT code", "energy_above_hull_meV_per_atom": 13, "magnetic_order": "none"}, "run_times": {"this_property": ["Our DFT code, r²SCAN single point with Bader charges (4 atoms, 2,352 k-points): 31 s on 4 vCPUs (AMD EPYC)."]}}